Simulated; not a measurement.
{"material": "amorphous Mg₀.₇Hf₀.₃O₁.₃ on Si", "family": "amorphous insulators on silicon, germanium and other cubic channels", "design": {"channel": "Si", "host": "Mg", "guest": "Hf", "share": 0.3, "nitrogen": 0}, "what": "one cell of amorphous Mg₀.₇Hf₀.₃O₁.₃", "formula": "Hf15Mg35O65", "method": "Quenched from the melt with the learned potential PET-MAD, which also gave the vibrations, and relaxed with its cell in r²SCAN (our DFT code). The gap with vibrations is from one snapshot, so its difference from the gap at rest is noisy. A gap is at Γ. It passes over one filled level for every 20 anions, and up to as many empty ones that are spread over fewer than ten atoms. The optical permittivity is from r²SCAN in VASP.", "check_against_measurements": {"summary": "This method failed its check, against internal photoemission from one group on 12 channels and photoemission from seven groups on silicon. Between channels, a change in the insulator's conduction edge over the channel's valence edge was 0.68 eV off (root mean square), where 0.5 was allowed and predicting no change gives 0.70. A change of insulator was 0.69 eV off for electrons, against 0.64, and 0.87 for holes, against 0.92. Without silica, both were about twice as far off as predicting no change. Against internal photoemission, the conduction edges of insulators other than silica lay 0.5 eV too low on silicon, on average, and 0.5 eV too high on germanium. Barriers for holes were 0.7 eV too high on average, and Al₂O₃'s and HfO₂'s on silicon 0.9 to 2.3 eV too high. Nine of the alloy channels weren't compared, SiGe among them. The channel's gap, which the barrier for electrons subtracts, is unchecked, as are the density, the permittivity and the bonds.", "properties": {}}, "caveats": ["By our own rule, a cell is partly crystallised if its cations' strongest Bragg peak is over half a perfect crystal's. Glassy ones have 0.15 to 0.4 of it, and some lie between.", "The hybrid's gaps of these glasses can miss those of real films by about 2 eV either way. Silica's is 9.9 eV against a measured 8.9 (Afanas'ev and Stesmans, 2000)."], "quench_ps": 14.4, "partly_crystallised": false, "density_g_cm3": 5.465, "optical_permittivity_zz": 3.286, "gap_ev": {"r2scan": 4.08, "hse06": 5.06, "dielectric_dependent_pbe0": 6.305, "dielectric_dependent_pbe0_with_vibrations": 6.169}, "cations": {"Hf": {"anions_around": 5.933, "median_bond_angstrom": 2.081}, "Mg": {"anions_around": 4.714, "median_bond_angstrom": 2.03}}, "largest_force_left_ev_angstrom": 0.014, "structure_from_learned_potential": {"lattice_angstrom": [[11.157, 0.0, 0.0], [0.0, 11.157, 0.0], [0.0, 0.0, 11.157]], "sites_fractional": [["O", 0.2309, 0.8495, 0.0434], ["O", 0.8327, 0.7879, 0.7929], ["O", 0.4916, 0.8762, 0.5305], ["O", 0.0717, 0.7, 0.1534], ["Hf", 0.2178, 0.773, 0.2396], ["O", 0.2261, 0.5294, 0.572], ["O", 0.981, 0.8718, 0.5959], ["Mg", 0.4901, 0.9534, 0.3736], ["Mg", 0.778, 0.3668, 0.8921], ["Hf", 0.9357, 0.8326, 0.2076], ["O", 0.6908, 0.658, 0.9488], ["Hf", 0.7389, 0.5802, 0.0998], ["Mg", 0.3824, 0.9239, 0.9799], ["Mg", 0.4757, 0.2329, 0.4255], ["Hf", 0.2523, 0.1085, 0.526], ["O", 0.3152, 0.6455, 0.1503], ["Hf", 0.2116, 0.6641, 0.9873], ["Mg", 0.8081, 0.8018, 0.9664], ["Mg", 0.2926, 0.5954, 0.7253], ["Mg", 0.9886, 0.1089, 0.2746], ["O", 0.8581, 0.0006, 0.2212], ["O", 0.5721, 0.8148, 0.7655], ["O", 0.571, 0.5612, 0.7386], ["O", 0.5024, 0.813, 0.0386], ["Mg", 0.4722, 0.7236, 0.1829], ["Mg", 0.5226, 0.7041, 0.9001], ["O", 0.6417, 0.1318, 0.4551], ["O", 0.7737, 0.4767, 0.5028], ["O", 0.7149, 0.7299, 0.5544], ["O", 0.3435, 0.9697, 0.8201], ["O", 0.848, 0.4994, 0.8062], ["Hf", 0.538, 0.7194, 0.6121], ["O", 0.4178, 0.3792, 0.0859], ["Mg", 0.474, 0.9706, 0.6926], ["Mg", 0.4146, 0.1988, 0.1213], ["O", 0.3803, 0.8296, 0.3029], ["Mg", 0.1042, 0.5602, 0.4485], ["Mg", 0.157, 0.3085, 0.3433], ["O", 0.9189, 0.282, 0.9746], ["O", 0.9483, 0.8905, 0.029], ["O", 0.9602, 0.566, 0.3408], ["O", 0.7432, 0.4345, 0.2511], ["O", 0.2141, 0.9317, 0.5472], ["O", 0.8455, 0.27, 0.6099], ["Hf", 0.513, 0.3842, 0.7411], ["Mg", 0.3083, 0.3722, 0.9273], ["O", 0.0304, 0.3354, 0.2048], ["Mg", 0.0744, 0.8583, 0.4531], ["O", 0.5576, 0.2177, 0.2356], ["O", 0.2095, 0.4786, 0.3173], ["Mg", 0.7151, 0.9272, 0.7821], ["Mg", 0.8787, 0.3384, 0.444], ["Mg", 0.0026, 0.5007, 0.9017], ["Mg", 0.5999, 0.95, 0.0798], ["O", 0.9435, 0.0861, 0.8503], ["Mg", 0.2944, 0.4706, 0.1679], ["O", 0.2843, 0.297, 0.4917], ["O", 0.8094, 0.0203, 0.6391], ["O", 0.3462, 0.7437, 0.6557], ["O", 0.6138, 0.9636, 0.2535], ["Hf", 0.8535, 0.6317, 0.4626], ["Hf", 0.566, 0.3998, 0.1912], ["O", 0.1764, 0.4824, 0.027], ["Hf", 0.1758, 0.3686, 0.6272], ["O", 0.1077, 0.9192, 0.2761], ["O", 0.8967, 0.8083, 0.3881], ["O", 0.0962, 0.6502, 0.8496], ["O", 0.6641, 0.2858, 0.7919], ["O", 0.3272, 0.4212, 0.749], ["O", 0.1215, 0.1578, 0.6653], ["O", 0.4782, 0.5936, 0.4984], ["Mg", 0.2441, 0.8735, 0.7181], ["O", 0.4789, 0.0686, 0.0246], ["Mg", 0.9129, 0.4378, 0.6558], ["Mg", 0.3177, 0.1449, 0.811], ["Mg", 0.2292, 0.0647, 0.2715], ["Mg", 0.1278, 0.2471, 0.0804], ["O", 0.7961, 0.7447, 0.1463], ["O", 0.6875, 0.4051, 0.0374], ["Hf", 0.6975, 0.1779, 0.628], ["Mg", 0.1021, 0.9487, 0.9711], ["O", 0.4835, 0.4035, 0.3541], ["Hf", 0.9946, 0.0224, 0.6922], ["O", 0.0579, 0.3918, 0.7629], ["Hf", 0.7031, 0.115, 0.2798], ["O", 0.3535, 0.6417, 0.8901], ["O", 0.9683, 0.6178, 0.5925], ["O", 0.5741, 0.5844, 0.1809], ["Hf", 0.8769, 0.0695, 0.0219], ["Mg", 0.045, 0.5216, 0.1927], ["O", 0.7561, 0.1769, 0.1064], ["Mg", 0.8152, 0.8778, 0.5361], ["O", 0.6095, 0.0649, 0.7469], ["O", 0.1797, 0.7228, 0.4078], ["Mg", 0.9921, 0.7454, 0.7322], ["O", 0.3698, 0.0822, 0.3854], ["O", 0.1169, 0.1356, 0.3899], ["Mg", 0.3466, 0.4828, 0.4405], ["O", 0.0915, 0.9068, 0.7954], ["Mg", 0.6014, 0.4663, 0.4744], ["O", 0.8546, 0.2229, 0.3154], ["O", 0.5565, 0.3218, 0.58], ["O", 0.3805, 0.121, 0.6437], ["Mg", 0.3251, 0.7966, 0.487], ["Mg", 0.0402, 0.2385, 0.8441], ["Hf", 0.8564, 0.3332, 0.1481], ["O", 0.9076, 0.5066, 0.0733], ["O", 0.7306, 0.9674, 0.9614], ["O", 0.4429, 0.2657, 0.8636], ["Mg", 0.741, 0.6334, 0.7807], ["O", 0.0461, 0.0926, 0.0949], ["O", 0.1997, 0.2268, 0.9191], ["O", 0.0436, 0.3841, 0.5038], ["O", 0.2575, 0.2177, 0.1941], ["Mg", 0.574, 0.1537, 0.8947]]}, "structure_after_r2scan": {"lattice_angstrom": [[11.156, 0.087, 0.095], [0.087, 11.258, 0.043], [0.095, 0.043, 11.053]], "sites_fractional": [["O", 0.2314, 0.8509, 0.043], ["O", 0.8327, 0.7892, 0.7924], ["O", 0.4902, 0.8737, 0.5291], ["O", 0.0737, 0.7013, 0.1529], ["Hf", 0.218, 0.7775, 0.2366], ["O", 0.2269, 0.5312, 0.569], ["O", 0.9835, 0.8717, 0.6004], ["Mg", 0.487, 0.9525, 0.3719], ["Mg", 0.7799, 0.3694, 0.8895], ["Hf", 0.9331, 0.8263, 0.2114], ["O", 0.6923, 0.6588, 0.951], ["Hf", 0.7373, 0.5808, 0.104], ["Mg", 0.3831, 0.9235, 0.9766], ["Mg", 0.4667, 0.2317, 0.4484], ["Hf", 0.2464, 0.1059, 0.5251], ["O", 0.3144, 0.6466, 0.1502], ["Hf", 0.2077, 0.6657, 0.9869], ["Mg", 0.8087, 0.7974, 0.9684], ["Mg", 0.2809, 0.5972, 0.7296], ["Mg", 0.9895, 0.0992, 0.2747], ["O", 0.8566, 0.9965, 0.2213], ["O", 0.57, 0.8144, 0.7654], ["O", 0.57, 0.5633, 0.7445], ["O", 0.5014, 0.8122, 0.0397], ["Mg", 0.4705, 0.7204, 0.1832], ["Mg", 0.5225, 0.7021, 0.9012], ["O", 0.6408, 0.1401, 0.4567], ["O", 0.7772, 0.4751, 0.505], ["O", 0.715, 0.7279, 0.56], ["O", 0.3429, 0.9718, 0.816], ["O", 0.8485, 0.5023, 0.8036], ["Hf", 0.5345, 0.7171, 0.6134], ["O", 0.4182, 0.3805, 0.0846], ["Mg", 0.4745, 0.9727, 0.6875], ["Mg", 0.4154, 0.1997, 0.1193], ["O", 0.3791, 0.8309, 0.301], ["Mg", 0.1037, 0.5623, 0.4454], ["Mg", 0.1572, 0.3091, 0.3409], ["O", 0.9342, 0.3089, 0.9686], ["O", 0.9498, 0.8839, 0.0301], ["O", 0.96, 0.5727, 0.3373], ["O", 0.7422, 0.4287, 0.2544], ["O", 0.2152, 0.9306, 0.5462], ["O", 0.8479, 0.2674, 0.6113], ["Hf", 0.5148, 0.3885, 0.7463], ["Mg", 0.3053, 0.3711, 0.9268], ["O", 0.0316, 0.3391, 0.2062], ["Mg", 0.074, 0.8588, 0.4538], ["O", 0.5635, 0.217, 0.2208], ["O", 0.2116, 0.4776, 0.3163], ["Mg", 0.7099, 0.925, 0.7853], ["Mg", 0.882, 0.3339, 0.4432], ["Mg", 0.0007, 0.4895, 0.9049], ["Mg", 0.5954, 0.9467, 0.0837], ["O", 0.9369, 0.0922, 0.8542], ["Mg", 0.2952, 0.4747, 0.1647], ["O", 0.2836, 0.2939, 0.4897], ["O", 0.8089, 0.0205, 0.6408], ["O", 0.3433, 0.7403, 0.6556], ["O", 0.6157, 0.9682, 0.2559], ["Hf", 0.8518, 0.6307, 0.464], ["Hf", 0.5656, 0.397, 0.1896], ["O", 0.1759, 0.4855, 0.0276], ["Hf", 0.1792, 0.3729, 0.6234], ["O", 0.1039, 0.9218, 0.2761], ["O", 0.8957, 0.8089, 0.3933], ["O", 0.1041, 0.6462, 0.8406], ["O", 0.6658, 0.2851, 0.795], ["O", 0.3285, 0.4237, 0.7484], ["O", 0.1177, 0.1522, 0.6671], ["O", 0.483, 0.5926, 0.4951], ["Mg", 0.2437, 0.8731, 0.7199], ["O", 0.4768, 0.0661, 0.0236], ["Mg", 0.9151, 0.4386, 0.6526], ["Mg", 0.3216, 0.1463, 0.8079], ["Mg", 0.232, 0.0655, 0.2689], ["Mg", 0.1233, 0.2464, 0.0766], ["O", 0.7932, 0.7436, 0.1516], ["O", 0.6898, 0.4086, 0.0373], ["Hf", 0.699, 0.1794, 0.6307], ["Mg", 0.1033, 0.9507, 0.9747], ["O", 0.4853, 0.3946, 0.3572], ["Hf", 0.9919, 0.0214, 0.6974], ["O", 0.0601, 0.3925, 0.7583], ["Hf", 0.7024, 0.1181, 0.2802], ["O", 0.3529, 0.6444, 0.8919], ["O", 0.9686, 0.6181, 0.5905], ["O", 0.5722, 0.5816, 0.1877], ["Hf", 0.8735, 0.0565, 0.0256], ["Mg", 0.0461, 0.5228, 0.1907], ["O", 0.7667, 0.1804, 0.101], ["Mg", 0.8166, 0.8735, 0.5452], ["O", 0.6069, 0.065, 0.7481], ["O", 0.1789, 0.7239, 0.4061], ["Mg", 0.9927, 0.7421, 0.7314], ["O", 0.3684, 0.0821, 0.3829], ["O", 0.1168, 0.1362, 0.3887], ["Mg", 0.35, 0.4856, 0.4368], ["O", 0.0907, 0.9088, 0.8004], ["Mg", 0.6054, 0.4621, 0.4694], ["O", 0.8572, 0.218, 0.3146], ["O", 0.5571, 0.3259, 0.5857], ["O", 0.3829, 0.1244, 0.6344], ["Mg", 0.3242, 0.7947, 0.4852], ["Mg", 0.0412, 0.2387, 0.8383], ["Hf", 0.8609, 0.335, 0.1462], ["O", 0.9069, 0.5137, 0.078], ["O", 0.7287, 0.9617, 0.9651], ["O", 0.4428, 0.2652, 0.8647], ["Mg", 0.7416, 0.6362, 0.7788], ["O", 0.043, 0.0925, 0.0908], ["O", 0.1996, 0.2291, 0.9143], ["O", 0.0445, 0.386, 0.5016], ["O", 0.2551, 0.215, 0.1875], ["Mg", 0.5746, 0.1541, 0.8965]]}, "run_times": ["r²SCAN and HSE06 on the channel's crystal in our DFT code (8 atoms): 26 s on 16 vCPUs (Intel Xeon).", "melt, quench and vibrations of the glass with PET-MAD, 6 runs (115 atoms): 2,476 to 5,601 s each on 4 vCPUs (AMD EPYC).", "r²SCAN relaxation of the glass in our DFT code, 6 runs (115 atoms): 113 to 581 s each on 16 vCPUs (AMD EPYC, Intel Xeon).", "levels of the glass in our DFT code, once with HSE06 and twice with dielectric-dependent PBE0, 6 runs (115 atoms): 352 to 670 s each on 16 vCPUs (AMD EPYC, Intel Xeon).", "melt and quench of the insulator on the channel with PET-MAD, 10 runs (233 atoms): 897 to 1,316 s each on 16 vCPUs (AMD EPYC, Intel Xeon).", "r²SCAN relaxation of the stack in our DFT code, 10 runs (233 atoms): 163 to 387 s each on 16 vCPUs (AMD EPYC, Intel Xeon)."]}